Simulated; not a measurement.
{"material": "amorphous SiO₂/largely crystalline HfO₂ with an oxide layer of 75% Mg and 25% Ge", "family": "dipole layers between amorphous silica and largely crystalline hafnia", "design": {"dopant": "Ge", "codopant": "Mg", "share": 75}, "added_cations_1e14_per_cm2": {"Ge": 1.81, "Mg": 5.44}, "method": "Learned potentials made this structure. NEP89 quenched the two films, and PET-MAD relaxed them, and then, with every mass set to 25 u, melted the middle of the stack at 5000 K, held it at 3200 K for 4.5 ps, cooled it to 1400 K in 9 ps and then to 100 K, and relaxed it. r²SCAN at 500 eV (PAW, Γ point, dipole correction) then relaxed it for up to 12 steps, towards 0.12 eV/Å. Atoms tagged 0 stayed where the potentials put them, and those tagged 2 moved as one body. The undoped stacks' and crystalline oxides' values were calculated beforehand in the DFT code, with the same PAW files. A threshold shift is the vacuum step of a blank, which is the same stack with a layer of HfO₂, less this stack's.", "check_against_measurements": "This method missed its check: for six elements, differences between mean shifts were 0.32 V off, where 0.25 was allowed and predicting no change gives 0.44. That supports a large change's direction, and not its size. The other quantities are unchecked. No measured shift was compared for Ge.", "limits": "There is no silicon channel, gate metal or fixed charge, and the layer was put at the interface by hand. The potentials have no explicit long-range electrostatics. PET-MAD's energies favour large dipoles more than r²SCAN's do, so it probably exaggerates differences between layers. The slab's free faces can set its gap. The melt's height is fixed by an assumed volume for each oxide, which the added thickness mostly repeats.", "note": "This is one small glass. Its step scatters from glass to glass by 0.6 to 1.2 V, depending on the layer, so only the mean of many is a prediction. A state's shares are as the DFT code divides it among the atoms, and another division would give other shares.", "zero_of_the_shifts": "The blank only adds HfO₂ to HfO₂, which should shift nothing, yet its vacuum step lies 0.26 ± 0.05 V from that of the stack with no layer, for an unknown cause. So the zero of these shifts is unsure by about that much, and those from the blank were mostly more negative than the measured ones.", "threshold_shift_of_all_cells_V": {"mean": -0.305, "standard_error": 0.086, "cells": 127, "mean_from_the_stack_with_no_layer": -0.042}, "r2SCAN": {"vacuum_step_hafnia_less_silica_eV": -0.849, "slab_gap_eV": 3.927, "highest_filled_state_shares": {"Si": 0.0, "O": 0.95, "Hf": 0.04, "Ge": 0.0, "Mg": 0.0}, "lowest_empty_state_shares": {"Si": 0.06, "O": 0.6, "Hf": 0.11, "Ge": 0.13, "Mg": 0.11}, "threshold_shift_V": -0.845, "largest_force_left_eV_per_angstrom": 0.082, "dopants": {"Ge": {"effective_coordination_number": 4.28, "oxygen_bond_angstrom": 1.792, "share_of_its_oxygens_on_Si": 0.33, "share_of_its_oxygens_on_Hf": 0.56}, "Mg": {"effective_coordination_number": 4.19, "oxygen_bond_angstrom": 2.011, "share_of_its_oxygens_on_Si": 0.41, "share_of_its_oxygens_on_Hf": 0.64}}, "Si_O_Si_bridges": 41, "oxygens_on_one_Si": 15, "O_O_bonds": 0}, "structure_from_the_learned_potentials": {"cell_angstrom": [10.5, 10.5, 29.0], "elements": "Si O O O O O Si O O O O O Si Si O Si O O O Si O O O Si O Si Si Si O O Si Si O Si Si Si O O O Si Si O Si O O Si O O O O O Si O Si O O O O Si O Si O Si O O O O O O O O O O O O O O O Hf Hf O O O O O Hf Hf Hf Hf O O O O O O O Hf O Hf Hf O Hf O Hf Hf O O O O O Hf O O O O O O Hf O O O Hf O O Hf Hf O Hf O O Hf O Hf Hf O Hf O O O O O O Hf Hf Ge Mg O Mg O Mg O O Ge Mg O O O Mg O O Mg O", "tags": "110111110011111110000100100001110110001000001000001010101010001011100111111222121221212111212211212222212221112112122112121111122212212211122211111111111111111111", "positions_angstrom": [[10.158, 2.165, 11.933], [7.615, 1.725, 16.069], [5.498, 1.942, 8.065], [5.709, 0.1, 11.447], [7.115, 3.501, 14.003], [5.261, 8.177, 12.142], [2.403, 6.474, 9.759], [6.023, 5.488, 15.433], [8.62, 5.064, 6.966], [3.021, 6.167, 8.272], [3.684, 1.425, 12.666], [7.919, 4.077, 11.416], [5.014, 9.25, 10.852], [7.402, 3.016, 12.515], [2.577, 9.223, 16.538], [0.412, 5.25, 11.79], [6.602, 6.257, 11.198], [2.45, 4.68, 6.063], [6.457, 4.384, 8.294], [3.416, 8.642, 6.527], [3.221, 0.674, 7.705], [8.387, 5.84, 9.409], [1.993, 8.897, 7.323], [6.089, 3.212, 7.243], [1.466, 5.386, 10.545], [8.752, 9.887, 7.588], [2.376, 6.126, 6.757], [6.188, 8.374, 8.078], [5.011, 3.895, 6.24], [3.966, 1.721, 10.198], [5.091, 6.582, 11.686], [4.852, 1.494, 11.572], [9.232, 0.253, 6.288], [8.078, 5.596, 10.962], [4.668, 5.869, 14.619], [0.744, 7.982, 7.849], [3.233, 3.182, 8.058], [9.786, 8.64, 7.76], [1.26, 7.627, 9.397], [7.53, 5.58, 8.082], [8.826, 3.444, 6.867], [0.48, 1.343, 7.906], [0.002, 1.269, 6.346], [3.533, 9.895, 5.496], [3.819, 6.578, 10.654], [3.462, 3.5, 6.459], [7.404, 2.807, 6.395], [4.726, 8.61, 7.46], [8.807, 0.345, 8.907], [3.287, 2.171, 5.552], [9.747, 10.428, 14.304], [3.953, 1.818, 8.607], [0.754, 1.11, 12.579], [2.821, 0.724, 6.099], [4.926, 6.71, 17.863], [9.991, 2.781, 5.939], [8.647, 1.921, 12.463], [9.069, 2.975, 8.409], [0.76, 0.243, 14.0], [6.768, 6.92, 7.66], [9.789, 1.638, 8.966], [0.836, 6.633, 6.919], [4.467, 5.221, 18.554], [7.237, 9.408, 7.414], [3.465, 9.479, 10.666], [10.409, 1.776, 10.401], [3.396, 5.019, 15.064], [3.229, 7.18, 5.846], [1.272, 0.677, 5.585], [9.488, 6.065, 11.646], [5.984, 2.569, 11.87], [5.961, 8.645, 9.668], [3.212, 4.312, 17.826], [0.108, 5.967, 16.447], [2.368, 7.146, 17.924], [10.086, 5.365, 23.455], [2.029, 5.371, 23.494], [7.597, 3.623, 21.686], [0.854, 7.876, 16.756], [0.881, 0.116, 23.074], [8.32, 2.001, 19.825], [10.124, 3.615, 21.497], [2.03, 8.865, 23.494], [3.256, 5.5, 19.837], [4.831, 5.377, 23.436], [4.262, 2.017, 17.963], [3.462, 8.87, 21.959], [1.895, 3.593, 19.141], [1.451, 5.286, 14.971], [1.826, 7.39, 15.009], [4.832, 1.876, 23.437], [10.098, 1.059, 16.784], [10.123, 7.117, 21.498], [4.872, 7.122, 21.477], [8.361, 5.35, 19.871], [2.906, 8.71, 19.842], [8.714, 5.373, 21.982], [5.685, 8.717, 19.267], [8.714, 1.873, 21.981], [0.882, 7.118, 23.076], [7.599, 7.125, 21.686], [6.122, 0.125, 23.069], [4.831, 8.874, 23.433], [1.56, 7.005, 19.72], [0.883, 3.617, 23.076], [2.343, 0.117, 21.676], [4.871, 3.62, 21.481], [1.789, 9.536, 13.538], [1.118, 5.744, 13.124], [5.881, 1.871, 19.292], [6.124, 3.624, 23.069], [1.692, 1.069, 15.059], [7.854, 10.375, 17.922], [7.271, 5.375, 23.499], [3.236, 2.213, 19.785], [2.346, 3.62, 21.679], [10.086, 8.873, 23.453], [8.448, 10.372, 15.86], [0.12, 3.396, 18.002], [2.033, 1.866, 23.494], [10.425, 7.5, 18.643], [6.124, 7.125, 23.066], [9.74, 8.94, 16.554], [8.072, 8.81, 19.99], [3.897, 8.654, 18.17], [9.604, 5.276, 18.196], [4.219, 9.955, 14.452], [3.463, 1.87, 21.962], [7.274, 1.876, 23.504], [7.596, 0.126, 21.687], [6.967, 3.597, 19.491], [7.271, 8.876, 23.5], [3.462, 5.372, 21.961], [6.668, 0.005, 19.488], [2.343, 7.12, 21.674], [8.714, 8.876, 21.98], [4.519, 7.505, 14.913], [0.789, 3.476, 15.307], [5.503, 3.891, 17.884], [4.87, 0.123, 21.48], [10.091, 1.867, 23.45], [10.122, 0.113, 21.495], [6.793, 7.068, 19.628], [6.545, 3.358, 15.938], [2.989, 8.766, 14.847], [8.962, 2.043, 17.966], [7.09, 8.913, 15.369], [5.745, 8.906, 14.006], [4.643, 0.056, 17.962], [2.44, 0.052, 11.859], [5.77, 5.311, 19.716], [2.21, 1.998, 17.543], [0.896, 2.127, 16.405], [3.7, 1.324, 14.632], [4.821, 2.309, 15.907], [7.805, 6.969, 17.881], [8.033, 3.894, 17.683], [6.53, 7.178, 16.393], [0.121, 3.679, 12.079], [4.798, 5.711, 12.996], [8.905, 8.674, 18.284], [0.664, 5.217, 19.544]]}, "structure_after_r2SCAN": {"cell_angstrom": [10.5, 10.5, 29.0], "elements": "Si O O O O O Si O O O O O Si Si O Si O O O Si O O O Si O Si Si Si O O Si Si O Si Si Si O O O Si Si O Si O O Si O O O O O Si O Si O O O O Si O Si O Si O O O O O O O O O O O O O O O Hf Hf O O O O O Hf Hf Hf Hf O O O O O O O Hf O Hf Hf O Hf O Hf Hf O O O O O Hf O O O O O O Hf O O O Hf O O Hf Hf O Hf O O Hf O Hf Hf O Hf O O O O O O Hf Hf Ge Mg O Mg O Mg O O Ge Mg O O O Mg O O Mg O", "tags": "110111110011111110000100100001110110001000001000001010101010001011100111111222121221212111212211212222212221112112122112121111122212212211122211111111111111111111", "positions_angstrom": [[10.133, 2.195, 11.948], [7.583, 1.785, 16.172], [5.498, 1.942, 8.065], [5.718, 0.146, 11.438], [7.09, 3.522, 14.089], [5.262, 8.228, 12.159], [2.411, 6.493, 9.771], [5.964, 5.546, 15.52], [8.62, 5.064, 6.966], [3.021, 6.167, 8.272], [3.692, 1.446, 12.693], [7.876, 4.161, 11.519], [5.02, 9.29, 10.865], [7.378, 3.068, 12.59], [2.493, 9.269, 16.575], [0.389, 5.292, 11.822], [6.601, 6.333, 11.184], [2.45, 4.68, 6.063], [6.457, 4.384, 8.294], [3.416, 8.642, 6.527], [3.221, 0.674, 7.705], [8.375, 5.813, 9.419], [1.993, 8.897, 7.323], [6.089, 3.212, 7.243], [1.479, 5.443, 10.606], [8.752, 9.887, 7.588], [2.376, 6.126, 6.757], [6.188, 8.374, 8.078], [5.011, 3.895, 6.24], [3.989, 1.764, 10.201], [5.096, 6.633, 11.708], [4.851, 1.53, 11.59], [9.232, 0.253, 6.288], [8.065, 5.645, 10.984], [4.631, 5.908, 14.653], [0.744, 7.982, 7.849], [3.233, 3.182, 8.058], [9.786, 8.64, 7.76], [1.262, 7.632, 9.39], [7.53, 5.58, 8.082], [8.826, 3.444, 6.867], [0.48, 1.343, 7.906], [0.002, 1.269, 6.346], [3.533, 9.895, 5.496], [3.826, 6.613, 10.666], [3.462, 3.5, 6.459], [7.404, 2.807, 6.395], [4.726, 8.61, 7.46], [8.807, 0.345, 8.907], [3.287, 2.171, 5.552], [9.707, 10.531, 14.39], [3.953, 1.818, 8.607], [0.728, 1.166, 12.628], [2.821, 0.724, 6.099], [4.943, 6.839, 17.983], [9.991, 2.781, 5.939], [8.624, 1.981, 12.5], [9.069, 2.975, 8.409], [0.721, 0.31, 14.057], [6.768, 6.92, 7.66], [9.789, 1.638, 8.966], [0.836, 6.633, 6.919], [4.434, 5.339, 18.643], [7.237, 9.408, 7.414], [3.466, 9.522, 10.703], [10.364, 1.754, 10.422], [3.348, 5.037, 15.021], [3.229, 7.18, 5.846], [1.272, 0.677, 5.585], [9.48, 6.129, 11.64], [5.974, 2.606, 11.922], [5.946, 8.675, 9.663], [3.122, 4.553, 17.874], [0.106, 6.021, 16.579], [2.374, 7.278, 18.052], [10.134, 5.46, 23.572], [2.077, 5.466, 23.611], [7.645, 3.718, 21.803], [0.84, 7.933, 16.862], [0.929, 0.21, 23.192], [8.268, 2.013, 19.95], [10.171, 3.709, 21.615], [2.078, 8.959, 23.611], [3.294, 5.598, 19.962], [4.879, 5.472, 23.553], [4.214, 2.054, 18.026], [3.509, 8.964, 22.077], [1.88, 3.714, 19.184], [1.4, 5.34, 15.052], [1.772, 7.413, 15.079], [4.88, 1.971, 23.555], [10.084, 1.133, 16.873], [10.171, 7.212, 21.615], [4.92, 7.216, 21.594], [8.367, 5.42, 19.99], [2.951, 8.813, 19.975], [8.762, 5.467, 22.099], [5.732, 8.934, 19.314], [8.762, 1.968, 22.099], [0.929, 7.212, 23.194], [7.647, 7.219, 21.804], [6.17, 0.22, 23.187], [4.879, 8.969, 23.551], [1.573, 7.128, 19.844], [0.931, 3.711, 23.194], [2.391, 0.212, 21.793], [4.919, 3.715, 21.598], [1.726, 9.581, 13.61], [1.023, 5.75, 13.201], [5.894, 1.887, 19.269], [6.172, 3.718, 23.186], [1.673, 1.15, 15.097], [7.928, 10.477, 18.039], [7.319, 5.469, 23.616], [3.24, 2.346, 19.85], [2.394, 3.715, 21.796], [10.134, 8.968, 23.571], [8.427, 10.428, 15.96], [0.03, 3.488, 18.175], [2.081, 1.961, 23.611], [10.447, 7.635, 18.766], [6.172, 7.219, 23.183], [9.712, 8.985, 16.62], [8.123, 8.892, 20.109], [3.891, 8.771, 18.272], [9.589, 5.341, 18.331], [4.158, 9.992, 14.48], [3.51, 1.964, 22.079], [7.322, 1.971, 23.621], [7.643, 0.221, 21.805], [6.892, 3.692, 19.6], [7.319, 8.971, 23.617], [3.51, 5.467, 22.079], [6.881, 0.163, 19.696], [2.391, 7.214, 21.792], [8.761, 8.97, 22.098], [4.45, 7.539, 14.928], [0.674, 3.544, 15.381], [5.413, 3.987, 18.019], [4.918, 0.218, 21.598], [10.139, 1.961, 23.568], [10.17, 0.208, 21.612], [6.757, 7.214, 19.734], [6.519, 3.417, 16.036], [2.933, 8.8, 14.91], [8.93, 2.12, 18.049], [7.038, 8.98, 15.463], [5.697, 8.943, 14.078], [4.393, 0.14, 17.832], [2.443, 0.056, 11.952], [5.782, 5.431, 19.808], [2.166, 2.183, 17.593], [0.873, 2.175, 16.432], [3.707, 1.381, 14.682], [4.8, 2.402, 15.974], [7.787, 7.062, 17.999], [7.951, 3.963, 17.802], [6.522, 7.236, 16.493], [0.099, 3.713, 12.023], [4.85, 5.766, 13.031], [8.91, 8.74, 18.371], [0.692, 5.342, 19.633]]}, "run_times": ["melt and quench of 2 cells with the learned potential PET-MAD, 64 runs (162 atoms): 1,965 to 5,062 s each on 4 vCPUs (AMD EPYC, Intel Xeon).", "r²SCAN relaxation, 128 runs (162 atoms): 95 to 1,274 s each on 16 vCPUs (AMD EPYC, Intel Xeon).", "HSE06 single point, 3 runs (162 atoms): 422 to 584 s each on 16 vCPUs (AMD EPYC)."]}